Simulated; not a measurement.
{"material": "amorphous Ta₅₄Si₁₈Hf₁₇Al₁₁ oxide", "nominal_atomic_percent": {"Al": 3.42, "Hf": 5.29, "O": 68.9, "Si": 5.6, "Ta": 16.8}, "how_its_cells_were_made": "The learned potential PET-MAD-S 1.6 cooled 6 melts of about 99 atoms (starting temperature 4100 to 4400 K) at 90 to 97 K/ps, with its pressure corrected to DFT's, to 45% of their starting temperature, and then to 300 K in a few ps. VASP, in r²SCAN+rVV10 without spin, then relaxed each glass's atoms and volume at 0 K. Springs kept the hot anions from pairing. So fast a quench leaves more disorder than a real glass has, and the composition may really crystallise or unmix.", "cell": "Number 2 of 6. One cell's values scatter about the glass's.", "atoms_in_the_cell": {"Al": 4, "Hf": 5, "O": 66, "Si": 5, "Ta": 16}, "structure": {"method": "A learned potential's quench, last relaxed in r²SCAN+rVV10 by our DFT code.", "cubic_cell_side_angstrom": 10.952, "positions_angstrom": {"Al": [[0.05, 0.38, 2.68], [10.32, 3.4, 8.87], [10.47, 7.67, 6.58], [8.16, 4.2, 4.75]], "Hf": [[0.17, 0.88, 10.44], [5.72, 0.98, 10.01], [6.13, 5.93, 9.77], [5.43, 0.21, 2.25], [4.01, 4.89, 1.23]], "O": [[1.13, 3.59, 5.3], [9.91, 1.68, 8.87], [1.13, 9.95, 2.93], [4.35, 1.98, 7.23], [6.61, 5.03, 8.08], [7.71, 8.32, 1.48], [5.63, 6.71, 4.61], [2.18, 1.07, 7.72], [5.51, 6.54, 1.05], [4.52, 7.0, 8.61], [6.9, 10.16, 8.9], [1.92, 7.67, 9.98], [1.83, 6.54, 7.71], [4.47, 4.49, 3.35], [7.34, 0.8, 2.28], [6.33, 8.1, 7.14], [9.69, 3.81, 4.25], [4.5, 2.55, 9.69], [9.86, 0.63, 1.22], [4.09, 0.97, 0.84], [10.8, 3.24, 10.63], [6.9, 1.64, 8.21], [9.72, 10.28, 9.8], [7.95, 5.67, 5.9], [0.3, 1.71, 3.72], [5.1, 9.2, 2.44], [3.12, 8.08, 4.32], [4.45, 8.75, 10.47], [2.76, 3.27, 1.27], [8.14, 5.81, 2.59], [10.85, 5.97, 6.21], [5.42, 3.25, 5.47], [2.71, 10.8, 5.26], [7.06, 9.17, 4.56], [1.26, 10.29, 9.95], [2.0, 5.28, 10.83], [1.32, 1.04, 1.29], [4.54, 10.85, 8.87], [8.9, 8.25, 5.92], [9.2, 4.53, 8.23], [10.3, 5.69, 0.99], [2.85, 5.55, 5.43], [3.06, 6.25, 2.37], [3.12, 4.47, 7.98], [7.52, 0.94, 5.23], [6.65, 7.84, 9.89], [10.38, 8.22, 0.47], [6.96, 3.73, 3.54], [10.06, 7.75, 3.29], [4.34, 5.14, 10.2], [9.68, 10.59, 3.83], [3.75, 9.15, 7.4], [7.7, 5.18, 10.8], [10.5, 8.02, 8.3], [8.66, 2.92, 1.44], [4.95, 1.81, 3.36], [5.76, 3.75, 1.2], [6.07, 10.46, 0.45], [7.83, 3.3, 6.32], [5.37, 0.11, 6.13], [2.08, 1.91, 10.13], [0.59, 8.8, 5.78], [7.8, 1.24, 10.58], [0.77, 4.09, 2.72], [0.89, 3.64, 8.05], [9.03, 10.68, 7.01]], "Si": [[7.92, 4.64, 7.28], [5.4, 3.26, 3.85], [8.37, 1.32, 1.18], [0.21, 3.25, 4.02], [2.68, 1.76, 0.73]], "Ta": [[8.49, 0.22, 8.72], [2.89, 6.23, 9.19], [7.49, 4.39, 1.51], [6.25, 1.8, 6.41], [7.05, 7.56, 5.6], [3.05, 2.63, 8.51], [3.62, 0.03, 6.96], [3.82, 6.31, 4.09], [5.89, 8.42, 0.88], [0.66, 4.45, 0.89], [8.52, 10.27, 5.15], [5.21, 8.92, 8.77], [1.8, 9.36, 4.52], [9.29, 7.27, 1.81], [1.38, 4.93, 6.63], [0.31, 8.66, 9.86]]}}, "density": {"method": "The volume that VASP's r²SCAN+rVV10 gave after the learned potential's quench.", "known_error": "It was 4% from the measured density (root mean square) in 45 oxide glasses and dense films.", "g_per_cm3": 6.44}, "thermal_conductivity": {"method": "Calculated by the harmonic theory of Allen and Feldman, in r²SCAN+rVV10 without spin, by our plane-wave PAW DFT code. That relaxed the cell's atoms again at its volume, to 0.003 eV/Å, and found its force constants by perturbation theory, at 500 eV and Γ. They were interpolated to 4×4×4 wavevectors, with the long-ranged forces of the Born charges. A mode's diffusivity sums its couplings to the others by the heat flux, and we gave that sum's delta function a Gaussian's standard deviation of 1.2 meV, which is four spacings of the lower half of the modes. The modes have Bose–Einstein statistics, and the structure is frozen at every temperature. Anharmonicity, the long free paths of sound waves, any electrons' heat and a film's interfaces are left out.", "known_error": "It usually reads low, and it failed its check on films. For about 55 bulk oxide glasses at room temperature, it gave a median 0.8 of the measured value, and 0.65 to 1.1 for eight in ten. About a quarter of those were measured as diffusivities, which we multiplied by our own heat capacities. For 19 oxide and nitride films the median was 0.8 too, but that range was 0.5 to 1.6, and it predicted the changes between one laboratory's films no better than assuming none. In–Zn and In–Ga–Zn oxides read 0.45 to 0.75, and no oxide of Hf or Zr could be checked. Other temperatures are nearly unchecked, and the cold values can be much lower still, as Si₃N₄'s was at 100 K.", "at_300_k_w_per_m_k": 0.619, "along_x_y_and_z_at_300_k_w_per_m_k": [0.625, 0.619, 0.612], "by_temperature_w_per_m_k": {"100 K": 0.319, "150 K": 0.43, "200 K": 0.511, "250 K": 0.572, "300 K": 0.619, "400 K": 0.682, "500 K": 0.72, "600 K": 0.744}}, "dielectric_response": {"method": "Perturbation theory in r²SCAN+rVV10 by our DFT code, on a shifted 2×2×2 mesh, with the ions' part from the harmonic modes at Γ. One soft mode can dominate that part in a cell.", "known_error": "These weren't themselves checked against measurements. In 356 oxide cells both constants were a median 2% above those of a method in VASP, whose static constant erred by about 25% against measured oxides. That one was 1.6 to 1.8 times too high for five of nine films with much La or Zr, and only 0.4 to 0.6 of the four highest measured constants, those of Nb₂O₅, SrTa₂O₆, LaLuO₃ and a bismuth borate.", "electronic_dielectric_constant": 3.58, "static_dielectric_constant": 10.8, "mean_born_charges_e": {"Al": 3.33, "Hf": 4.67, "O": -2.15, "Si": 3.69, "Ta": 5.45}}, "run_times": ["r²SCAN+rVV10 relaxation, perturbation theory with a field and Allen–Feldman sums in our DFT code (96 atoms): 560 s on 16 vCPUs (AMD EPYC)."]}